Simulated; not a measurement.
{"formula": "Cs3LiCo2Br8", "space_group": "P-3m1", "property": "magnetic ground state among collinear orders", "method": {"name": "r²SCAN+U+rVV10 (U = 2.3 eV on Co)", "program": "dft", "known_error": "On oxides and halides with a U in our tests, it told rightly whether a magnet has a net moment or is an antiferromagnet in 158 of 184, missed measured ordered moments by 0.3 μB on average, and gave an order to 10 of 11 that really have none. Its competing phases and elements may have used any of our builds. Put on one zero, their energies agreed within 0.13 meV per atom in nine of ten, but about one magnetic run in fifty ended in another state."}, "notes": ["The moments are spins alone, and a site's is that within a sphere whose radius is about 0.4 of its atom's shortest bond.", "A label such as Br1 counts that element's sites, in the structure's order.", "In our tests on five chlorides and bromides, the gap in r²SCAN with a U was up to 1.5 eV too narrow."], "caution": "Some of these results are doubtful; see the notes after them.", "values": {"magnetic_order": "antiferromagnetic", "kind_of_order_is_decided_in_this_method": true, "net_moment_μB_per_formula_unit": 0.0, "site_moments_μB": {"Co": [2.58, -2.58], "Br1": [0.04, -0.04], "Br2": [0.04, -0.04]}, "list_of_orders": [{"order": "the ground state's order (spins opposed in 2/3 of the Co–Co pairs at 6.19 Å and 2/3 at 6.91 Å)", "energy_meV_per_magnetic_atom": -2.8}, {"order": "spins opposed in 1/3 of the Co–Co pairs at 6.19 Å and 2/3 at 6.91 Å", "energy_meV_per_magnetic_atom": -2.8}, {"order": "spins opposed in 1/3 of the Co–Co pairs at 6.19 Å and 1/3 at 6.91 Å", "energy_meV_per_magnetic_atom": -2.4}, {"order": "spins opposed in 2/3 of the Co–Co pairs at 6.19 Å and 1/3 at 6.91 Å", "energy_meV_per_magnetic_atom": -2.4}, {"order": "spins opposed in all of the Co–Co pairs at 6.19 Å and all at 6.91 Å", "energy_meV_per_magnetic_atom": -1.2}, {"order": "parallel spins", "energy_meV_per_magnetic_atom": 0}]}, "structure": {"cell": {"a": 7.52, "c": 9.782}, "sites": [["Cs", "1a", 0, 0, 0], ["Cs", "2d", "1/3", "2/3", 0.3682], ["Li", "1b", 0, 0, 0.5], ["Co", "2d", "1/3", "2/3", 0.7745], ["Br", "2d", "1/3", "2/3", 1.0161], ["Br", "6i", 0.1623, 0.8377, 0.6779]], "relaxed_in": "r²SCAN+U+rVV10 (U = 2.3 eV on Co)", "starting_structure": "a calculated one from the Alexandria database"}, "ground_state": {"method": "r²SCAN+U+rVV10", "program": "dft", "energy_above_hull_meV_per_atom": 30}, "notes_on_the_results": {"notes": ["By their coarse meshes of k-points, the list's energies can be several meV off.", "Spins are opposed in 2/3 of the Co–Co pairs at 6.19 Å and in 2/3 at 6.91 Å. The spins form alternating (110) layers, 3.8 Å apart. With its spins parallel, the net moment is 6.00 μB per formula unit, which counts the spin outside the spheres too.", "This is the lowest state found from nine collinear starts. The list's distances and energies, per Co, are from rougher runs with fewer k-points, on the structure relaxed from parallel spins. With the full k-points, and relaxed only where that promised a gain, this state lies 2.8 meV per Co below parallel spins. Relaxing this order promised next to no gain, so its structure is the one to which the parallel start relaxed. The list leaves out further states, from −1.1 up.", "The electrons with a U may settle in several states, and this is the lowest that a search found in this cell."]}}